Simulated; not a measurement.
{"formula": "ScHf5Zr6", "space_group": "Cmmm", "property": "optical response and colour of a metal", "method": {"name": "r²SCAN", "program": "dft", "known_error": "In our tests on 21 metals, its reflectance near 633 nm missed the measured one by 4 percentage points in the median, but by 19 to 28 in copper, TiN and AuAl₂, and in an earlier test by 38 in VN."}, "notes": ["The spectrum is that of independent particles, without local fields or spin–orbit coupling. The free electrons' damping isn't calculated, but taken as 0.1 eV. The transitions between bands are smeared by 0.1 eV, and their lifetimes, which would smooth peaks and dips, are left out.", "A reflectance is a flat surface's at normal incidence, and the colour is that of its mirror reflection in daylight. They and ε are means over polarisations. The film is free-standing and has that mean ε, and the sunlight is AM1.5G. The sphere is far smaller than the wavelength, and a value for a range is a mean over photon energy.", "The lowest plasmon is taken as the first energy at which ε₁ rises through zero with an ε₂ under 2, or under 5 if that zero is sharp. The strongest peak of energy loss can lie far higher. Over 8 eV ε₁ often grazes zero, so the plasmon can be many eV wide, and another zero could have counted. Its energy hasn't been tested against measurement."], "values": {"unscreened_plasma_energy_of_free_electrons_eV": 4.34, "least_unscreened_plasma_energy_over_polarisations_eV": 4.28, "polarisation_of_plasmon_and_onset": "none, as they are those of the mean ε", "lowest_plasmon_eV": 16.34, "interband_onset_eV": null, "reflectance_percent": {"450 nm": 48, "550 nm": 52, "633 nm": 59, "650 nm": 61}, "permittivity_at_633_nm": {"ε1": -6.3, "ε2": 16}, "interband_ε2": {"0.5 eV": 46, "0.75 eV": 36, "1 eV": 36, "1.25 eV": 30, "1.5 eV": 24, "2 eV": 15, "3 eV": 14, "5 eV": 7.7}, "plasmonic_quality_−ε1/ε2_at_633_nm": 0.39, "colour_CIELAB": {"L*": 78, "a*": 3, "b*": 5, "C*": 6}, "sunlight_absorbed_by_an_opaque_piece_percent": 38, "daylight_through_a_10_nm_film_percent": 29, "width_of_hyperbolic_range_eV": 0.0, "absorption_of_a_small_sphere_in_water_um2_per_um3": {"400 to 700 nm": 18, "700 to 1350 nm": 5.0}, "mean_interband_ε2_from_800_to_2500_nm": 33}, "structure": {"cell": {"a": 4.506, "b": 13.579, "c": 9.026}, "sites": [["Sc", "2a", 0, 0, 0], ["Hf", "2d", 0, 0, 0.5], ["Hf", "4i", 0, 0.33, 0], ["Hf", "4j", 0, 0.3328, 0.5], ["Zr", "4l", 0, 0.5, 0.2535], ["Zr", "8n", 0, 0.1672, 0.2516]], "relaxed_in": "r²SCAN", "starting_structure": "a calculated one from the Alexandria database"}, "ground_state": {"method": "r²SCAN", "program": "dft", "energy_above_hull_meV_per_atom": 101, "magnetic_order": "none"}, "notes_on_the_results": {"notes": ["The free electrons' plasma energy is 4.34 eV (4.5 along a, 4.3 along b and 4.3 along c). The mean ε₁ first rises through zero at 8.21 eV, but with an ε₂ of 2.2 that is too damped to count as a plasmon. With such a loss a zero counts only if its width is under a fifth of its energy, and this one's width is 1.86 eV. The lowest zero that is sharp, or has little loss, is the plasmon at 16.34 eV.", "The mean ε₂ of the transitions between bands is already over 1 at 0.3 eV, the lowest energy that is looked at, so no onset is given. A clear window, in which it stays under 1 just above the plasmon, is looked for only where the plasmon lies under 5 eV.", "The absorption of a small sphere of it in water has no strong, clear peak between 0.5 and 5 eV, but rises to 67 μm² per μm³ by 5 eV. The sphere's plasmon needs ε₁ near −3.5 and a small ε₂.", "From 2.85 eV to 2.95 eV, ε₁ is negative for one polarisation and positive for another. But to count as hyperbolic it has to be larger in size than ε₂ in both, and no such range is 0.05 eV wide. Within that stretch it comes nearest at 2.92 eV, where ε is 0.13 + 14i along a, −0.59 + 13i along b and −0.16 + 14i along c."]}, "run_times": {"this_property": ["r²SCAN single point with independent-particle optics (12 atoms, 240 k-points, 120-point k-mesh for the optics, 247 bands, k·p interpolation between the k-points): 6.6 min on 4 vCPUs (Intel Xeon)."]}}